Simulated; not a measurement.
{"formula": "Sc2ZnIn2", "space_group": "Amm2", "property": "plasma frequency and Fermi velocity", "method": {"name": "r²SCAN", "program": "The DFT code and BoltzTraP2 26.3.1", "known_error": "In our tests on 28 metals, its plasma frequencies missed the measured ones by 13% in the median and were mostly too high, most of all in the magnets Fe and FeSn, at 1.7 and 2.6 times the measured."}, "notes": ["BoltzTraP2 interpolated the bands from 836 irreducible k-points. The sums over the Fermi surface are at 300 K, without spin–orbit coupling. The plasma frequency is Drude's, unscreened. All electrons are taken to have one mean free path λ, which isn't calculated. Correlations that make electrons heavier are left out.", "These are the figures of the magnetic order that is given, and can change much with that order."], "caution": "The crystal's structure or ground state is in some doubt; see the notes after the results.", "values": {"plasma_frequency_eV": 4.09, "rms_fermi_velocity_1e5_m_per_s": 5.08, "resistivity_times_mean_free_path_1e-16_ohm_m2": 16.1, "lowest_plasma_frequency_eV": 3.34, "highest_plasma_frequency_eV": 5.19, "resistivity_times_mean_free_path_along_best_axis_1e-16_ohm_m2": 11.7, "resistivity_times_mean_free_path_along_worst_axis_1e-16_ohm_m2": 19.9, "spin_polarisation_of_current_percent": -17}, "structure": {"cell": {"a": 3.225, "b": 4.455, "c": 14.5}, "sites": [["Sc", "2a", 0, 0, 0], ["Sc", "2a", 0, 0, 0.2261], ["Zn", "2b", 0.5, 0, 0.417], ["In", "2b", 0.5, 0, 0.6088], ["In", "2b", 0.5, 0, 0.8179]], "relaxed_in": "r²SCAN", "starting_structure": "a calculated one from the Alexandria database"}, "ground_state": {"method": "r²SCAN", "program": "dft", "energy_above_hull_meV_per_atom": 46, "magnetic_order": "ferromagnetic", "kind_of_order_is_decided_in_this_method": false}, "notes_on_the_results": {"notes": ["The plasma frequency is 5.19 eV along a, 3.46 along c and 3.34 along b, with a root mean square of 4.09.", "The resistivity times λ is 11.7 × 10⁻¹⁶ Ω m² along a, 19.9 along b and 19.9 along c, with a harmonic mean of 16.1.", "The mean plasma frequency is 2.63 eV for the majority spin and 3.13 eV for the minority spin, which add in squares. In these sums the two spins have 0.29 and 0.23 states per eV and atom, with root-mean-square velocities of 4.39 and 5.82 × 10⁵ m/s. With one relaxation time, the current's spin polarisation is 17%, in favour of the minority spin.", "The remaining notes are on the crystal's structure and ground state.", "The magnetic order is undecided, since the lowest states are too close to rank with confidence. DFT often gives a metal weak moments that the real one lacks, so this one's may not be real."]}, "run_times": {"this_property": ["r²SCAN single point with band energies, 5 runs (5 atoms, 936 k-points, spin-polarised): from 18 s (bands at 132 k-points) to 32 s (bands at 836 k-points) on 16 vCPUs (AMD EPYC), summing to 2.0 min.", "BoltzTraP2, band interpolation and Boltzmann transport, 3 runs (5 atoms): from 8 s (8 bands, 132 irreducible k-points) to 13 s (9 bands, 336 irreducible k-points) on 4 vCPUs (AMD EPYC), summing to 33 s.", "Together these used 34 vCPU-minutes."]}}